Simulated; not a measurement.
{"formula": "Ba2AlBiSb", "space_group": "Pmmn", "property": "magnetic moments under pressure", "method": {"name": "r²SCAN+rVV10, from cells of slightly less and more volume with the shape and atoms relaxed, at 0 K", "program": "dft", "known_error": "In our tests of r²SCAN on three strongly magnetic metals, the net moment's fall with pressure was within 12% of the measured one in two of them, but three times too small in YFe₂, and in 29 crystals whose d ln m/d ln V was 1 or more, another meta-GGA found no magnetic order in half, and typically differed by a factor of two in the rest."}, "notes": ["The values leave out spin–orbit coupling."], "caution": "The crystal's structure or ground state is in some doubt; see the notes after the results.", "values": {"log_moment_slope_with_log_volume": -1.75, "hydrostatic_bulk_modulus_GPa": 29.4}, "structure": {"origin_choice": 2, "cell": {"a": 4.95, "b": 9.178, "c": 8.345}, "sites": [["Ba", "4e", 0.25, 0.0018, 0.2326], ["Al", "2a", 0.25, 0.25, 0.5848], ["Bi", "2b", 0.25, 0.75, 0.5753], ["Sb", "2a", 0.25, 0.25, 0.8991]], "relaxed_in": "r²SCAN+rVV10", "starting_structure": "a calculated one from the Alexandria database"}, "ground_state": {"method": "r²SCAN+rVV10", "program": "dft", "energy_above_hull_meV_per_atom": 98, "magnetic_order": "ferromagnetic", "kind_of_order_is_decided_in_this_method": false}, "notes_on_the_results": {"notes": ["With 2% less and more volume (steps of 0.02 in ln V), and the shape and atoms relaxed, in the same magnetic order, the pressure changes by +0.61 and −0.57 GPa, which is a bulk modulus of 29.4 GPa. Each 1% of volume changes a by 0.42%, b by 0.25% and c by 0.34%.", "The integral of the spin density's size, which is 0.11 μB per atom, changes by +4.26% when squeezed and by −2.74% when stretched, so d ln m/d ln V is −1.75. The net moment changes by +0.026 and −0.016 μB per formula unit.", "The remaining notes are on the crystal's structure and ground state.", "The crystal's relaxation began in space group P2_1/m with 10 atoms in the primitive cell, and ended within 0.03 Å of the higher symmetry of space group Pmmn.", "The magnetic order is undecided, since a rougher run with opposed spins, which are slight within the atomic spheres, ended near or below parallel spins and wasn't followed up. DFT often gives a metal weak moments that the real one lacks, so this one's may not be real."]}, "run_times": {"this_property": ["r²SCAN+rVV10 relaxation in a fixed cell, 7 runs (10 atoms, 224 k-points, spin-polarised): from 35 s (1 step) to 2.2 min (4 steps) on 16 vCPUs, summing to 7.7 min."]}}